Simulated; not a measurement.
{"formula": "Mg4Ag3Ga2", "space_group": "C2/m", "property": "relaxed structure and formation energy", "method": {"name": "r²SCAN", "program": "dft", "known_error": "On alloys and other crystals with few anions or none in our tests, it missed measured formation enthalpies by 0.05 eV per atom and volumes by 1.5% on average. Its competing phases and elements may have used any of our builds. Put on one zero, their energies agreed within 0.13 meV per atom in nine of ten, but about one magnetic run in fifty ended in another state."}, "notes": ["A learned potential took the relaxation's first steps, and DFT finished it. No distortion of lower symmetry was looked for, except any that an order of spins or orbitals brings, so the crystal may be unstable against one.", "The hull is built from a list of measured and predicted phases of these elements, in the same method. Most of those were relaxed by a learned potential and then loosely by DFT, which in a few left the potential's cell as it was.", "In our tests the cohesive energies of 22 transition metals missed by 0.4 eV per atom on average, and a compound carries its elements' errors in proportion.", "The states at the Fermi level are averaged over about 0.1 eV.", "A label such as Mg1 counts that element's sites, in the structure's order.", "The formation energy is relative to hcp Mg, fcc Ag and α-Ga.", "Our list of phases has no other structure of this formula, so none was compared."], "structure": {"cell": {"a": 8.891, "b": 4.342, "c": 8.602, "beta": 101.87}, "sites": [["Mg", "4i", 0.0169, 0, 0.3312], ["Mg", "4i", 0.34, 0, 0.1108], ["Ag", "2a", 0, 0, 0], ["Ag", "4i", 0.3394, 0, 0.4487], ["Ga", "4i", 0.3154, 0, 0.7681]], "relaxed_in": "r²SCAN", "before_relaxation": {"source": "a calculated one from the Alexandria database", "space_group": "C2/m", "cell": {"a": 9.042, "b": 4.364, "c": 8.673, "beta": 101.65}, "sites": [["Mg", "4i", 0.0194, 0, 0.3327], ["Mg", "4i", 0.3402, 0, 0.1098], ["Ag", "2a", 0, 0, 0], ["Ag", "4i", 0.3404, 0, 0.446], ["Ga", "4i", 0.3141, 0, 0.7671]]}}, "values": {"formation_energy_eV_per_atom": -0.132, "energy_above_hull_meV_per_atom": 59, "cohesive_energy_eV_per_atom": 2.48, "band_gap_eV": 0.0, "states_at_fermi_level_per_eV_per_atom": 0.26, "unenhanced_sommerfeld_coefficient_mJ_per_K2_per_mol_of_atoms": 0.6, "density_g_per_cm3": 5.73, "volume_Å3_per_atom": 18.05, "magnetic_order": "none", "dimensions_of_bonding": 3, "is_polar": false, "nearest_neighbours_Å": {"Ag–Ga": 2.8, "Mg–Ag": 2.82}, "neighbours": {"Mg1": "6 Ag at 2.82 to 2.99 Å, 3 Ga (2 at 2.86 and 1 at 2.90 Å) and 3 Mg (1 at 2.98 and 2 at 3.09 Å) [cuboctahedron]", "Mg2": "4 Ag (2 at 2.86, 1 at 2.91 and 1 at 2.98 Å), 4 Ga (2 at 2.88, 1 at 2.91 and 1 at 3.03 Å) and 4 Mg (2 at 3.09 and 2 at 3.11 Å) [cuboctahedron]", "Ag1": "8 Mg (2 at 2.82, 4 at 2.86 and 2 at 2.98 Å) and 4 Ga at 3.17 Å [cuboctahedron]", "Ag2": "3 Ga (1 at 2.80 and 2 at 3.01 Å), 3 Ag (1 at 2.81 and 2 at 2.93 Å) and 6 Mg at 2.84 to 2.99 Å [cuboctahedron]", "Ga": "5 Ag (1 at 2.80, 2 at 3.01 and 2 at 3.17 Å) and 7 Mg at 2.86 to 3.03 Å [cuboctahedron]"}, "lowest_mixture_of_other_formulas": [{"formula": "MgAg", "space_group": "Pm-3m", "share_of_atoms": 0.667, "formation_energy_eV_per_atom": -0.211, "structure_is_from": "the Materials Project"}, {"formula": "MgGa2", "space_group": "P6_3/mmc", "share_of_atoms": 0.333, "formation_energy_eV_per_atom": -0.149, "structure_is_from": "the Materials Project"}], "energy_above_that_mixture_meV_per_atom": 59}, "notes_on_the_results": {"notes": ["No lower state came from starting with parallel spins."]}, "run_times": {"relaxation_and_ground_state": ["The learned potential PET-MAD, first guess at the structure, which DFT may not use (9 atoms): 11 s on 4 vCPUs (Intel Xeon).", "r²SCAN single point, 4 runs (9 atoms): from 7 s (200 k-points, light settings) to 18 s (200 k-points, spin-polarised, light settings) on 4 vCPUs (AMD EPYC), summing to 50 s.", "r²SCAN single point (9 atoms, 576 k-points): 9 s on 16 vCPUs (AMD EPYC).", "r²SCAN relaxation, 2 runs (9 atoms): 14 s (240 k-points, 5 steps) and 20 s (576 k-points, 7 steps) on 16 vCPUs (AMD EPYC).", "r²SCAN single point with band energies (9 atoms, 300 k-points, bands at 368 k-points): 12 s on 16 vCPUs (AMD EPYC).", "Together these used 19 vCPU-minutes."]}}